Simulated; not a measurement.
{"formula": "Ca2FeNi3P4", "space_group": "P-4m2", "property": "altermagnetism and spin splitting", "method": {"name": "r²SCAN", "program": "dft", "known_error": "Its classing of a given order agreed with a second analysis for all 137 antiferromagnets in our tests, so it is as sure as the calculated order and structure."}, "notes": ["In the calculated order, spins are opposed in all of the Fe–Fe pairs at 3.95 Å and in none at 5.59 Å. The real crystal's pattern can be another.", "The remaining notes are on the crystal's structure and ground state.", "r²SCAN puts the magnetic metals Cr, Fe and Co too low in energy beside many of their compounds, so one that has been made can seem unstable, most of all where that element is among its competing phases.", "r²SCAN can give a metal moments that are too large, or that the real one lacks, and can choose the wrong order."], "structure": {"cell": {"a": 3.95, "c": 9.335}, "sites": [["Ca", "2g", 0, 0.5, 0.2571], ["Fe", "1a", 0, 0, 0], ["Ni", "1b", 0.5, 0.5, 0], ["Ni", "2g", 0, 0.5, 0.6157], ["P", "1c", 0.5, 0.5, 0.5], ["P", "1d", 0, 0, 0.5], ["P", "2g", 0, 0.5, 0.8665]], "relaxed_in": "r²SCAN", "starting_structure": "a calculated one from the Alexandria database"}, "values": {"is_altermagnet": false, "largest_spin_moment_within_a_sphere_μB": 2.62}, "ground_state": {"method": "r²SCAN", "program": "dft", "energy_above_hull_meV_per_atom": 39, "magnetic_order": "antiferromagnetic"}, "notes_on_the_results": {"notes": ["It isn't an altermagnet, since a translation takes one spin's atoms to the other's, which makes the two spins' bands the same at every k-point. None of the orders that were searched is one."]}}